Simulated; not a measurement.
{"formula": "Tb3WO6(BO3)", "space_group": "P6_3", "property": "point defect", "of": {"defect": "interstitial H"}, "method": {"name": "HSE06 supercell at one k-point, with the atoms held where r²SCAN left them after a search in PBEsol, and corrected for its size", "program": "VASP 6.6.1, with our DFT code for the band gap and the permittivities, and pydefect 0.10.1 for the correction"}, "notes": ["Charges from +1 to −1 were calculated, in a supercell of 84 atoms whose images lie 10.0 Å apart. There, at one mean-value k-point, away from Γ, VASP relaxed eleven defect structures with PBEsol, and then, with r²SCAN, the best at each charge that the defect held. A relaxation stops, often at its first step in the second functional, once it is predicted to gain under 4 meV more in the first or 8 meV in the second, and that gain is counted. One that runs out of steps may have up to 50 meV left. The size correction (after Kumagai and Oba) uses a static permittivity of 14.2 to 15.8 by axis.", "Only its likeliest places were calculated, so a lower one may have been missed. Only the nearest neighbours are listed, so longer bonds may be left out.", "The remaining notes are on the crystal's structure and ground state.", "Tb is calculated as trivalent, with its 4f electrons held in the core, so their moment and levels are left out. Its PAW file is pslibrary's, regenerated with an added f projector that was set by agreement with VASP.", "Tb's filled 4f level can really lie above the anions' bands, and narrow the gap greatly.", "The gap in r²SCAN is usually too narrow, unless a real 4f level lies inside it.", "The ground state's values with spin–orbit coupling are our DFT code's without it, plus the changes that VASP finds in r²SCAN, since our DFT code can't add it with our PAW files that hold 4f electrons in the core."], "caution": "Some of these results are doubtful; see the notes after them.", "structure": {"cell": {"a": 8.478, "c": 5.363}, "sites": [["Tb", "6c", 0.0833, 0.358, 0], ["W", "2b", "1/3", "2/3", 0.458], ["B", "2a", 0, 0, 0.3368], ["O", "6c", 0.0523, 0.181, 0.3462], ["O", "6c", 0.1337, 0.619, 0.2245], ["O", "6c", 0.1977, 0.7315, 0.6653]], "relaxed_in": "r²SCAN", "starting_structure": "a calculated one from the Materials Project"}, "values": {"host_band_gap_eV": 4.86, "stable_charges": [1, 0, -1], "transition_levels": [{"charges": "+1/0", "above_valence_band_eV": 3.93, "below_conduction_band_eV": 0.93}, {"charges": "0/-1", "above_valence_band_eV": 4.22, "below_conduction_band_eV": 0.64}]}, "ground_state": {"method": "r²SCAN", "program": "our DFT code", "energy_above_hull_meV_per_atom": 3, "magnetic_order_without_4f_moments": "none"}, "notes_on_the_results": {"notes": ["VASP then ran HSE06 on four of the defect's structures and on the perfect cell, with the atoms held. Those are the states that were stable in r²SCAN or might become so, and the hybrid hasn't tested any other charge. The valence-band top is the perfect cell's highest level, moved by r²SCAN's step from its k-point to the true top, and the gap of 4.9 eV is HSE06's by our DFT code. These values leave out spin–orbit coupling, which narrows the ground state's gap by 0.06 eV. The 4f electrons of Tb are held in the core, so any band edge, level or trapping that they would bring is left out.", "As the Fermi level rises through the gap, the defect's charge goes from +1 to 0, then −1. (+1/0) lies 3.93 eV above the valence-band top and 0.93 eV below the conduction-band bottom. (0/−1) lies 4.22 eV above the valence-band top and 0.64 eV below the conduction-band bottom.", "Counting from the valence-band top, the study from r²SCAN's energies, in the same gap, has (+1/0) at 3.64 eV; (0/−1) unsettled at 4.35 eV. That study's energy at a charge of 0 isn't plain r²SCAN's, whose self-interaction tends to spread a carrier. The trapped electron's energy is taken from its orbital, as calculated in the same structure without that carrier.", "At a charge of +1, it has 1 O at 1.01 Å. At a charge of 0, with one unpaired electron and 83% of the atoms' spin on one W, it has 1 O at 0.99 Å. At a charge of −1, it has 1 W at 1.71 Å.", "With self-interaction taken out, the study in r²SCAN traps an electron 1.22 eV from the conduction-band bottom, at a charge of 0. Methods can differ by half an eV or more on such a carrier, even on one structure.", "In the study in r²SCAN, the last electron at a charge of −1 is bound hardly more deeply, if at all, than one that traps itself in the perfect crystal, which gains 0.55 eV with its self-interaction avoided. So it may belong or pass to the host, and that charge may not be stable. In such a compound of W, HSE06's gap may be too wide as well as too narrow, and the levels' depths err with it."], "on_the_method": {"known_error": "This sort of defect wasn't checked systematically, but donors' levels deeper than 0.1 eV were 0.3 eV from measured ones on average, and anion vacancies' 0.5 eV."}}, "run_times": {"this_property": ["Our DFT code, r²SCAN single point (28 atoms, 45 k-points): 21 s on 4 vCPUs (AMD EPYC).", "Our DFT code, HSE06 single point with band energies (28 atoms, 36 k-points, bands at 2 k-points): 3.3 min on 16 vCPUs (Intel Xeon).", "Our DFT code, r²SCAN single point with band energies (28 atoms, 96 k-points, bands at 4 k-points): 22 s on 4 vCPUs (Intel Xeon).", "Our DFT code, r²SCAN DFPT Γ-point phonons, permittivity and Born charges with their ground state (28 atoms, 45 k-points): 39 min on 4 vCPUs (AMD EPYC 9R45).", "pydefect, finite-size charge corrections, 18 runs: 2 to 7 s each on 4 vCPUs, summing to 53 s.", "Its runs, timed or not, include those on the perfect crystal, and the semilocal search for the defect's structures."]}}